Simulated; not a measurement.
{"formula": "InGeSe", "space_group": "R-3m", "property": "point defect", "of": {"defect": "S on Se's site"}, "method": {"name": "HSE06 supercell at one k-point, with the atoms held where r²SCAN+rVV10 left them after a search in PBEsol, and corrected for its size", "program": "VASP 6.6.1, with our DFT code for the band gap and the permittivities, and pydefect 0.10.1 for the correction", "known_error": "This sort of defect wasn't checked systematically, but donors' levels deeper than 0.1 eV were 0.3 eV from measured ones on average, and anion vacancies' 0.5 eV."}, "notes": ["VASP then ran HSE06 on one of the defect's structures and on the perfect cell, with the atoms held. Those are the states that were stable in r²SCAN or might become so, and the hybrid hasn't tested any other charge. The valence-band top is the perfect cell's highest level, moved by r²SCAN's step from its k-point to the true top, and the gap of 0.7 eV is HSE06's by our DFT code.", "An electron that might trap itself beside it wasn't sought. Only the nearest neighbours are listed, so longer bonds may be left out."], "caution": "Some of these results are doubtful; see the notes after them.", "values": {"host_band_gap_eV": 0.75, "stable_charges": [0], "transition_levels": []}, "structure": {"cell": {"a": 4.016, "c": 35.146}, "sites": [["In", "6c", 0, 0, 0.2529], ["Ge", "6c", 0, 0, 0.1784], ["Se", "6c", 0, 0, 0.3779]], "relaxed_in": "r²SCAN+rVV10", "starting_structure": "a calculated one from the Alexandria database"}, "ground_state": {"method": "r²SCAN+rVV10", "program": "our DFT code", "energy_above_hull_meV_per_atom": 6, "magnetic_order": "none"}, "notes_on_the_results": {"notes": ["Charges from +2 to −2 were calculated, in a supercell of 48 atoms whose images lie 10.6 Å apart. There, at one mean-value k-point, away from Γ, VASP relaxed 15 defect structures with PBEsol, and then, with r²SCAN+rVV10, the best at each charge that the defect held. A relaxation stops, often at its first step in the second functional, once it is predicted to gain under 4 meV more in the first or 8 meV in the second, and that gain is counted. One that runs out of steps may have up to 50 meV left. The size correction (after Kumagai and Oba) uses a static permittivity of 8.6 to 12.0 by axis, from our DFT code's perturbation theory with r²SCAN. That functional gives this crystal a direct gap of only 0.43 eV, so the permittivity is a rough one, from a coarse k-mesh that avoids the points of high symmetry.", "The defect is neutral at every Fermi level, with no level found in the gap. No positive state was found to be stable in the gap. No negative state was found to be stable in the gap.", "Counting from the valence-band top, the study from r²SCAN+rVV10's energies, in the same gap, has no level in the gap.", "At a charge of 0, it has 3 In at 2.54 Å, where Se had 3 In at 2.64 Å.", "The remaining notes are on the crystal's structure and ground state.", "In r²SCAN+rVV10, a gap as narrow as this crystal's is often half the real one, or less."]}, "run_times": {"this_property": ["Our DFT code, r²SCAN single point, 2 runs (6 atoms): 4 s (100 k-points) and 13 s (338 k-points) on 4 vCPUs.", "Our DFT code, r²SCAN single point with band energies, 3 runs (6 atoms): from 6 s (98 k-points, bands at 4 k-points) to 8 s (169 k-points, bands at 88 k-points) on 4 vCPUs, summing to 21 s.", "Our DFT code, HSE06 single point (6 atoms, 98 k-points): 21 s on 16 vCPUs (AMD EPYC).", "Our DFT code, r²SCAN DFPT permittivity and Born charges with their ground state (6 atoms, 64 k-points): 5.1 min on 4 vCPUs (AMD EPYC).", "Our DFT code, r²SCAN DFPT Γ-point phonons with their ground state (6 atoms, 64 k-points): 9.5 min on 4 vCPUs (AMD EPYC).", "pydefect, finite-size charge corrections, 12 runs: 2 s each on 4 vCPUs (Intel Xeon), summing to 24 s.", "Its runs, timed or not, include those on the perfect crystal, and the semilocal search for the defect's structures."]}}